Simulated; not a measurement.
{"formula": "BiF3", "space_group": "Cmcm", "property": "refractive index and optical absorption", "method": {"name": "r²SCAN with spin–orbit coupling, by independent particles, with the shift that would give HSE06's gap without the coupling, and without excitons, local fields or phonons", "program": "dft", "known_error": "In our tests it missed 15 measured gaps of compounds of Tl, Pb or Bi by 0.4 eV on average, mostly too low, and eight refractive indices were 4% too high."}, "notes": ["Each transition is smeared by 0.1 eV, which limits how well an onset is placed.", "The remaining notes are on the crystal's structure and ground state.", "Without spin–orbit coupling, the gap in r²SCAN of a compound of Pb, Bi or Po can be far wider than the real one, as it is in PbTe and Bi₂Te₃.", "With spin–orbit coupling a gap in r²SCAN is usually too narrow, so it needn't be nearer the real one than the gap without."], "caution": "The crystal's structure or ground state is in some doubt; see the notes after the results.", "structure": {"cell": {"a": 3.818, "b": 7.868, "c": 7.248}, "sites": [["Bi", "4c", 0, 0.2494, 0.25], ["F", "4c", 0, 0.968, 0.25], ["F", "8f", 0, 0.3358, 0.5732]], "relaxed_in": "r²SCAN", "starting_structure": "a calculated one from the Alexandria database"}, "values": {"refractive_index_at_long_wavelengths": 1.88, "electronic_permittivity": 3.52, "refractive_index_at_589_nm": 1.92, "refractive_index_at_589_nm_by_polarisation": {"along a": 1.94, "along b": 1.89, "along c": 1.91}, "birefringence_at_long_wavelengths": 0.045, "birefringence_at_589_nm": 0.045, "abbe_number": 33, "onset_of_direct_absorption_at_1_per_μm_eV": 5.52, "onset_above_band_gap_eV": 0.0, "onset_of_direct_absorption_at_10_per_μm_eV": 5.68, "direct_absorption_at_589_nm_per_μm": 0, "efficiency_of_an_ideal_solar_cell_0.5_μm_thick_by_direct_absorption_percent": 0.0}, "measured": ["Measured on BiF3 (cubic, Fm-3m): refractive index 1.74 (at 589 nm).", "Measured on BiF3 (phase not stated): refractive index 1.74 (at 589 nm).", "Measured on BiF3 (phase not stated): refractive index 1.64 (at 10000 nm)."], "ground_state": {"method": "r²SCAN", "program": "dft", "energy_above_hull_meV_per_atom": 10, "magnetic_order": "none"}, "notes_on_the_results": {"notes": ["Every transition is moved up by 0.87 eV, which without the coupling would make the least direct gap 6.40 eV, as in HSE06. The coupling narrows r²SCAN's least direct gap by 0.88 eV, to 4.66 eV, which the shift makes 5.52 eV. It narrows r²SCAN's band gap by 0.88 eV, and the same change turns the 6.40 eV in HSE06 into 5.52 eV.", "The polarisations' onsets lie close together: their spread, from where one reaches 1 per μm to where all do, is 0.05 eV.", "Up to 13 eV, the mean ε₂, smoothed by 0.1 eV, has peaks of 5.1 at 6.4 eV, 4.6 at 8.6 eV and 5.9 at 10.1 eV.", "Without the coupling, by the same functional and shift, absorption would reach 1 per μm at 6.48 eV, which is 0.08 eV above its band gap of 6.40 eV; the spread between polarisations would be 0.59 eV; the index at 589 nm would be 1.86; the Abbe number would be 41.9; a film's efficiency would be 0.0%.", "The remaining notes are on the crystal's structure and ground state.", "The crystal lies 10 meV per atom above another structure of this formula, in space group Pnma."]}, "run_times": {"this_property": ["r²SCAN single point, 2 runs (8 atoms): 5 s (108 k-points) and 10 s (400 k-points) on 4 vCPUs (AMD EPYC).", "HSE06 single point with band energies (8 atoms, 75 k-points, bands at 8 k-points): 11 s on 16 vCPUs (AMD EPYC).", "r²SCAN+SOC single point with band energies (8 atoms, 108 k-points, with a search for the band edges over many further k-points): 7 s on 16 vCPUs (AMD EPYC).", "r²SCAN+SOC single point with independent-particle optics (8 atoms, 192 k-points, 12,288-point k-mesh for the optics, 124 bands): 7.0 min on 16 vCPUs (AMD EPYC).", "r²SCAN single point with independent-particle optics (8 atoms, 192 k-points, 12,288-point k-mesh for the optics, 62 bands): 54 s on 16 vCPUs (AMD EPYC).", "r²SCAN single point with independent-particle optics (8 atoms, 180 k-points, 90-point k-mesh for the optics, 62 bands, k·p interpolation between the k-points): 23 s on 4 vCPUs (AMD EPYC).", "Together these used 2.2 vCPU-hours."]}}